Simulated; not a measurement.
{"formula": "SrFeCuAs2", "space_group": "I-4m2", "property": "altermagnetism and spin splitting", "method": {"name": "r²SCAN", "program": "dft", "known_error": "Its classing of a given order agreed with a second analysis for all 137 antiferromagnets in our tests, so it is as sure as the calculated order and structure."}, "notes": ["In the calculated order, spins are opposed in all of the Fe–Fe pairs at 4.00 Å and in none at 5.66 Å. The real crystal's pattern can be another.", "The remaining notes are on the crystal's structure and ground state.", "r²SCAN can give a metal moments that are too large, or that the real one lacks, and can choose the wrong order."], "values": {"is_altermagnet": false, "largest_spin_moment_within_a_sphere_μB": 3.04}, "structure": {"cell": {"a": 4.003, "c": 12.407}, "sites": [["Sr", "2a", 0, 0, 0], ["Fe", "2c", 0, 0.5, 0.25], ["Cu", "2d", 0, 0.5, 0.75], ["As", "4e", 0, 0, 0.3612]], "relaxed_in": "r²SCAN", "starting_structure": "a calculated one from the Alexandria database"}, "ground_state": {"method": "r²SCAN", "program": "dft", "energy_above_hull_meV_per_atom": 0, "magnetic_order": "antiferromagnetic"}, "notes_on_the_results": {"notes": ["It isn't an altermagnet, since a translation takes one spin's atoms to the other's, which makes the two spins' bands the same at every k-point. None of the orders that were searched is one."]}}